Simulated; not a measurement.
{"formula": "CrIr2Al8", "space_group": "Immm", "property": "orbital make-up of the electronic states", "method": {"name": "r²SCAN, with Löwdin's projections of the states", "program": "our DFT code", "known_error": "In our tests on 61 crystals, our DFT code and VASP agreed within 0.05 eV on a centre and 1 point on a share nine times in ten, but another choice of orbitals often changes a share by 10 to 60% of itself, and typically moves a centre by 0.1 eV, or by 0.3 for an early metal's d and 0.7 for a metal's p."}, "notes": ["Our DFT code projects the states on free atoms' orbitals, made orthogonal by Löwdin's method, and our own script averages over energy, so counts and shares are approximate.", "A shell's centre is the mean energy of the middle 80% of its filled states, over all its element's atoms, and its marks are the means around their 10% and 90% points. Its count includes its share of the bonds, so a formally empty shell has one too.", "Energies are from the Fermi level, and states are counted down to −12 eV, or −17 for Cr 3d and Al 3p. A shell may have gaps between its marks, so its centre is a mean and needn't be a level. Weight in a distant band can pull a mark far out, and the centre too.", "Densities of states are of both spins, and are converged to about 5%, except beside narrow peaks and in dips. Those at the Fermi level are averaged over about 0.1 eV, so beside a steep edge they take in its tail.", "The rest of the states lies in shells that aren't named, such as most elements' outer s, or in no orbital, as between the atoms. Most metals' empty p shells aren't projected on, so their neighbours' counts and shares take in part of that weight.", "These states are calculated without spin–orbit coupling, which would split Ir 5d.", "The remaining notes are on the crystal's structure and ground state.", "r²SCAN puts the magnetic metals Cr, Fe and Co too low in energy beside many of their compounds, so one that has been made can seem unstable, most of all where that element is among its competing phases.", "r²SCAN can give a metal moments that are too large, or that the real one lacks, and can choose the wrong order."], "structure": {"cell": {"a": 4.028, "b": 7.409, "c": 10.863}, "sites": [["Cr", "2a", 0, 0, 0], ["Ir", "4i", 0, 0, 0.2983], ["Al", "4h", 0, 0.1877, 0.5], ["Al", "4j", 0.5, 0, 0.1438], ["Al", "8l", 0, 0.2785, 0.1583]], "relaxed_in": "r²SCAN", "starting_structure": "a calculated one from the Alexandria database"}, "values": {"filled_shells": {"Cr 3d": {"electrons_per_atom": 5.5, "centre_eV": -1.86, "lower_mark_eV": -4.4, "upper_mark_eV": -0.7}, "Ir 5d": {"electrons_per_atom": 8.2, "centre_eV": -3.85, "lower_mark_eV": -6.0, "upper_mark_eV": -1.9}, "Al 3p": {"electrons_per_atom": 2.1, "centre_eV": -4.59, "lower_mark_eV": -8.9, "upper_mark_eV": -1.3}}, "states_at_the_fermi_level_per_eV_per_atom": 0.12, "mean_states_per_eV_per_atom_in_ranges_from_the_fermi_level": {"−1.5 to 0 eV": 0.37, "−0.3 to 0 eV": 0.12, "0 to 0.3 eV": 0.17, "0 to 1.5 eV": 0.34}, "shares_at_the_fermi_level_percent": {"Al 3p": 41, "Cr 3d": 31, "Ir 5d": 16, "the rest": 12}, "states_at_the_fermi_level_per_eV_per_atom_of_its_element": {"Cr 3d": 0.41, "Ir 5d": 0.1, "Al 3p": 0.066}}, "ground_state": {"method": "r²SCAN", "program": "our DFT code", "energy_above_hull_meV_per_atom": 32, "magnetic_order": "antiferromagnetic"}, "notes_on_the_results": {"notes": ["Within 1.5 eV of the Fermi level the density of states, per eV and atom and averaged over about 0.1 eV, is highest (0.64) at −1.20 eV. Within 1.5 eV of the Fermi level it is lowest (0.11) at −0.10 eV."]}, "run_times": {"this_property": ["Our DFT code, r²SCAN single point with density of states (22 atoms, 180 k-points, 864-point k-mesh for the density of states, spin-polarised): 57 s on 16 vCPUs (AMD EPYC)."]}}